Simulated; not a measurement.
{"formula": "TlNbV2O8", "space_group": "Pnma", "property": "refractive index and optical absorption", "method": {"name": "r²SCAN by independent particles, moved to HSE06's gap, without excitons, local fields, phonons or spin–orbit coupling", "program": "dft", "known_error": "In our tests on 54 crystals with direct gaps over 1.2 eV, it missed the refractive index measured below the gap by 3% on average, while Abbe numbers were about a quarter too high, and absorption near the edge was often only half the measured."}, "notes": ["If p, d or f levels of Tl form a band edge, spin–orbit coupling mixes them, which can brighten a weak or forbidden transition, though not one that parity forbids.", "The onsets share the error of HSE06's gap. In our tests on 25 oxides of early transition metals to which it gave 2 to 4 eV, HSE06 missed the measured gap, mostly an edge of absorption, by 0.4 eV on average, and was usually too wide.", "Coordinates of k are in the reciprocal axes of the conventional cell.", "The remaining notes are on the crystal's structure and ground state.", "In our tests on thirteen oxides of pentavalent V, the gap in r²SCAN was from 13% narrower than the measured one to 30% wider, and more often wider."], "structure": {"cell": {"a": 14.989, "b": 5.604, "c": 8.98}, "sites": [["Tl", "4c", 0.0971, 0.25, 0.0611], ["Nb", "4c", 0.1593, 0.25, 0.5038], ["V", "4c", 0.339, 0.25, 0.2537], ["V", "4c", 0.4386, 0.25, 0.8153], ["O", "4c", 0.0356, 0.25, 0.5822], ["O", "4c", 0.2805, 0.25, 0.4227], ["O", "4c", 0.445, 0.25, 0.2865], ["O", "4c", 0.4597, 0.25, 0.6367], ["O", "8d", 0.1237, 0.0043, 0.357], ["O", "8d", 0.1893, 0.0013, 0.6505]], "relaxed_in": "r²SCAN", "starting_structure": "a calculated one from the Materials Project"}, "values": {"refractive_index_at_long_wavelengths": 2.18, "electronic_permittivity": 4.73, "refractive_index_at_589_nm": 2.28, "refractive_index_at_589_nm_by_polarisation": {"along a": 2.27, "along b": 2.27, "along c": 2.29}, "birefringence_at_long_wavelengths": 0.029, "birefringence_at_589_nm": 0.026, "abbe_number": 16, "onset_of_direct_absorption_at_1_per_μm_eV": 3.73, "onset_above_band_gap_eV": 0.1, "onset_of_direct_absorption_at_10_per_μm_eV": 3.98, "direct_absorption_at_589_nm_per_μm": 0, "efficiency_of_an_ideal_solar_cell_0.5_μm_thick_by_direct_absorption_percent": 0.5}, "ground_state": {"method": "r²SCAN", "program": "dft", "energy_above_hull_meV_per_atom": 0, "magnetic_order": "none"}, "notes_on_the_results": {"notes": ["Every transition is moved up by 0.80 eV, which makes the least direct gap 3.63 eV, as in HSE06. That is also its band gap, to within 0.02 eV.", "The transition across r²SCAN's least direct gap, at a point near k = (0, 0.22, 0), is weak: its Kane energy 2|p|²/m is 0.05 eV, as a mean over polarisations (0.00 along a, 0.08 along b and 0.08 along c). That is summed over the 2 transitions within about 0.03 eV of the lowest. The first transition at that point whose mean Kane energy is 1 eV or more lies 1.07 eV higher.", "The polarisations' onsets lie close together: their spread, from where one reaches 1 per μm to where all do, is 0.08 eV.", "Up to 11 eV, the mean ε₂, smoothed by 0.1 eV, has peaks of 7.6 at 5.3 eV and 5.1 at 7.9 eV."]}, "run_times": {"this_property": ["HSE06 single point with band energies (48 atoms, 18 k-points, bands at 9 k-points): 61 s on 32 vCPUs (AMD EPYC).", "r²SCAN single point with independent-particle optics (48 atoms, 30 k-points, 415 bands, k·p interpolation between the k-points): 94 s on 16 vCPUs (AMD EPYC).", "r²SCAN single point with independent-particle optics (48 atoms, 30 k-points, 1 k-point for the optics, 138 empty bands): 50 s on 16 vCPUs (AMD EPYC).", "Together these used 71 vCPU-minutes."]}}